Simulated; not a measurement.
{"series": "Ne through sheets with a six-atom hole (one ring) whose 6 rim atoms each carry one H", "what_changes": "the sheet", "about": "These values are gathered from the members' own records, and the series may have further members that aren't given here. A pair of members is compared in the methods that have both. The methods disagree on it if two put it in opposite orders, each by more than any stated margin, and it's otherwise too close to tell if one is within that margin. Signs are counted likewise. A percentage is null where the mean size is within the margin. Agreement between methods doesn't show that they're right.", "quantities": [{"quantity": "the highest saddle on the lowest way through that was found, over the free gas and the empty sheet (negative where it's no barrier to a molecule that comes from the gas), in eV", "methods_and_checks": ["Plane-wave PAW DFT in VASP 6.6.1, on a neutral, free-standing sheet. r²SCAN+rVV10 (in TaS₂ and NbS₂, rev-vdW-DF2) relaxed the minima and paths, which the learned potential PET-MAD-S 1.6 proposed, and the other functionals are single points at its structures. Energies are static, with no zero-point terms. This kind missed four of its five marks against measurements, in r²SCAN+rVV10, one of them only for want of two rates. The barriers out of bilayer silica's cage for Ar, Kr and Xe are 1% under, 11% over and 22% over those that we infer from release temperatures on Ru (Zhong et al., Adv. Funct. Mater. 29, 1806583), so their rise from Ar to Xe is 57% too steep. Ten wells on graphene are 19% deeper in all than values scaled from graphite's, and neon's twice as deep. Three wells' heights are within 4%. Of twelve measured limits on rates through perfect sheets, ten are met, and for two we have no rate. We found no measured barrier for a known vacancy, boundary or hole, so those are unchecked. The search can miss a lower path or minimum. Eight random cases were searched again, harder and from another seed: seven gave the same within 2 meV, and one a top 16% higher. In cells 1.8 times as large, three cases on graphene and h-BN had tops and wells within 7%. The other functionals are at the main one's lattice constant, so part of their spread is strain. In graphene and h-BN, RPBE gains about 0.8 eV for each Å by which the sheet's bonds lengthen in all, which can be most of a low barrier, and rev-vdW-DF2 a third of that. On the chalcogenides that turns the relaxations' noise into up to 0.01 eV, or all of helium's well. "], "members": [{"member": "graphene", "r²SCAN+rVV10": 0.72, "HSE06+D3(BJ)": 0.88, "rev-vdW-DF2": 0.83, "RPBE+D3(0)": 0.77}, {"member": "monolayer h-BN", "note": "At the top the sheet's bonds are 0.24 Å longer in all than when it is empty. By a fit across our cases, that alone lowers RPBE+D3(0)'s value by about 0.2 eV, as the sheet isn't at its own lattice constant, so the spread here isn't that of the fully relaxed methods.", "r²SCAN+rVV10": 0.68, "HSE06+D3(BJ)": 0.84, "rev-vdW-DF2": 0.72, "RPBE+D3(0)": 0.6}], "agreement": {"margin": 0.05, "all methods": {"on_each_member's_sign": {"agree": 2, "disagree": 0}, "on_each_pair's_order": {"agree": 0, "disagree": 0, "too_close_to_tell": 1}}, "HSE06+D3(BJ) against r²SCAN+rVV10": {"on_each_member's_sign": {"agree": 2, "disagree": 0}, "on_each_pair's_order": {"agree": 0, "disagree": 0, "too_close_to_tell": 1}, "mean_difference": 0.16, "mean_absolute_difference_as_percent_of_the_mean_size": 22.9, "mean_absolute_difference_in_changes_between_members_as_percent_of_their_mean_size": null}, "rev-vdW-DF2 against r²SCAN+rVV10": {"on_each_member's_sign": {"agree": 2, "disagree": 0}, "on_each_pair's_order": {"agree": 0, "disagree": 0, "too_close_to_tell": 1}, "mean_difference": 0.075, "mean_absolute_difference_as_percent_of_the_mean_size": 10.7, "mean_absolute_difference_in_changes_between_members_as_percent_of_their_mean_size": null}, "RPBE+D3(0) against r²SCAN+rVV10": {"on_each_member's_sign": {"agree": 2, "disagree": 0}, "on_each_pair's_order": {"agree": 0, "disagree": 0, "too_close_to_tell": 1}, "mean_difference": -0.015, "mean_absolute_difference_as_percent_of_the_mean_size": 9.3, "mean_absolute_difference_in_changes_between_members_as_percent_of_their_mean_size": null}}}, {"quantity": "the lowest unbonded minimum that was found at the opening before any hump of the way through, from above, over the free gas and the empty sheet (negative where it binds), in eV", "methods_and_checks": ["Plane-wave PAW DFT in VASP 6.6.1, on a neutral, free-standing sheet. r²SCAN+rVV10 (in TaS₂ and NbS₂, rev-vdW-DF2) relaxed the minima and paths, which the learned potential PET-MAD-S 1.6 proposed, and the other functionals are single points at its structures. Energies are static, with no zero-point terms. This kind missed four of its five marks against measurements, in r²SCAN+rVV10, one of them only for want of two rates. The barriers out of bilayer silica's cage for Ar, Kr and Xe are 1% under, 11% over and 22% over those that we infer from release temperatures on Ru (Zhong et al., Adv. Funct. Mater. 29, 1806583), so their rise from Ar to Xe is 57% too steep. Ten wells on graphene are 19% deeper in all than values scaled from graphite's, and neon's twice as deep. Three wells' heights are within 4%. Of twelve measured limits on rates through perfect sheets, ten are met, and for two we have no rate. We found no measured barrier for a known vacancy, boundary or hole, so those are unchecked. The search can miss a lower path or minimum. Eight random cases were searched again, harder and from another seed: seven gave the same within 2 meV, and one a top 16% higher. In cells 1.8 times as large, three cases on graphene and h-BN had tops and wells within 7%. The other functionals are at the main one's lattice constant, so part of their spread is strain. In graphene and h-BN, RPBE gains about 0.8 eV for each Å by which the sheet's bonds lengthen in all, which can be most of a low barrier, and rev-vdW-DF2 a third of that. On the chalcogenides that turns the relaxations' noise into up to 0.01 eV, or all of helium's well. "], "members": [{"member": "graphene", "r²SCAN+rVV10": -0.085, "HSE06+D3(BJ)": -0.038, "rev-vdW-DF2": -0.041, "RPBE+D3(0)": -0.049}, {"member": "monolayer h-BN", "r²SCAN+rVV10": -0.064, "HSE06+D3(BJ)": -0.025, "rev-vdW-DF2": -0.036, "RPBE+D3(0)": -0.043}], "agreement": {"margin": 0.02, "all methods": {"on_each_member's_sign": {"agree": 2, "disagree": 0}, "on_each_pair's_order": {"agree": 0, "disagree": 0, "too_close_to_tell": 1}}, "HSE06+D3(BJ) against r²SCAN+rVV10": {"on_each_member's_sign": {"agree": 2, "disagree": 0}, "on_each_pair's_order": {"agree": 0, "disagree": 0, "too_close_to_tell": 1}, "mean_difference": 0.043, "mean_absolute_difference_as_percent_of_the_mean_size": 57.7, "mean_absolute_difference_in_changes_between_members_as_percent_of_their_mean_size": 38.1}, "rev-vdW-DF2 against r²SCAN+rVV10": {"on_each_member's_sign": {"agree": 2, "disagree": 0}, "on_each_pair's_order": {"agree": 0, "disagree": 0, "too_close_to_tell": 1}, "mean_difference": 0.036, "mean_absolute_difference_as_percent_of_the_mean_size": 48.3, "mean_absolute_difference_in_changes_between_members_as_percent_of_their_mean_size": 76.2}, "RPBE+D3(0) against r²SCAN+rVV10": {"on_each_member's_sign": {"agree": 2, "disagree": 0}, "on_each_pair's_order": {"agree": 0, "disagree": 0, "too_close_to_tell": 1}, "mean_difference": 0.0285, "mean_absolute_difference_as_percent_of_the_mean_size": 38.3, "mean_absolute_difference_in_changes_between_members_as_percent_of_their_mean_size": 71.4}}}]}